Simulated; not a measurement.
{"series": "Wet etching by HF, with 4 further water molecules: Si(SiH₃)–SiH₃, with OH or F on the centre", "what_changes": "the number of F groups on the centre", "about": "These values are gathered from the members' own records, and the series may have further members that aren't given here. A pair of members is compared in the methods that have both. The methods disagree on it if two put it in opposite orders, each by more than any stated margin, and it's otherwise too close to tell if one is within that margin. Signs are counted likewise. A percentage is null where the mean size is within the margin. Agreement between methods doesn't show that they're right.", "quantities": [{"quantity": "the free-energy barrier at 25 °C, in kJ/mol, as the largest rise from the separate reactants, their complex or an intermediate", "methods_and_checks": ["Each cluster is a free molecule, whose name gives the bond that breaks after a dash, or as atoms 1 and 2 of its SMILES, and one step's rate isn't a film's etch rate. The functionals' values are def2-TZVPD single points by PySCF 2.15.1, in SMD water unless another continuum is named, on B3LYP-D4's structures, which a learned potential proposed, and with B3LYP-D4's vibrations. Any CCSD(T) is Psi4 1.11's DLPNO, with MP2's correction to the basis limit and ωB97M-V's solvation. The separate reactants are the cluster alone, and the etchant with its waters, each at 1 mol/L but for water, which is pure. Every method's barrier is along the path whose top is the lowest found by ωB97M-V, though it may start from a minimum beside that path, and every method's highest free energy is on that same path, which needn't be the lowest by the other methods. These calculations missed their check against measurements. ωB97M-V's barriers are 13 kJ/mol (17%) off on average for molecules in water, and order 49 of 53 clearly different pairs rightly, but its differences are about as far off as the measured ones are large. Against films' etch rates it's 27 kJ/mol (30%) off for Si, Ge and their compounds, and 44 (54%) too low for metals' oxides. It orders only 24 of 35 clear pairs of films rightly, and wrongly makes nitride faster than silica in dilute HF, and Ge slower than Si in H₂O₂."], "members": [{"member": "Si(SiH₃)(OH)₂–SiH₃", "note": "Associative.", "ωB97M-V": 68.2, "PBE0-D3(BJ)": 72.6, "r²SCAN-D4": 66.5, "LC-ωPBE-D3(BJ)": 90.0, "CCSD(T)": 80.8, "ωB97M-V in C-PCM": 78.9}, {"member": "Si(SiH₃)F₂–SiH₃", "note": "Associative.", "ωB97M-V": 64.0, "PBE0-D3(BJ)": 74.4, "r²SCAN-D4": 60.0, "LC-ωPBE-D3(BJ)": 83.0, "CCSD(T)": 77.4, "ωB97M-V in C-PCM": 73.7}], "agreement": {"margin": 4.0, "all methods": {"on_each_member's_sign": {"agree": 2, "disagree": 0}, "on_each_pair's_order": {"agree": 0, "disagree": 0, "too_close_to_tell": 1}}, "PBE0-D3(BJ) against ωB97M-V": {"on_each_member's_sign": {"agree": 2, "disagree": 0}, "on_each_pair's_order": {"agree": 0, "disagree": 0, "too_close_to_tell": 1}, "mean_difference": 7.4, "mean_absolute_difference_as_percent_of_the_mean_size": 11.2, "mean_absolute_difference_in_changes_between_members_as_percent_of_their_mean_size": 142.9}, "r²SCAN-D4 against ωB97M-V": {"on_each_member's_sign": {"agree": 2, "disagree": 0}, "on_each_pair's_order": {"agree": 1, "disagree": 0}, "mean_difference": -2.85, "mean_absolute_difference_as_percent_of_the_mean_size": 4.3, "mean_absolute_difference_in_changes_between_members_as_percent_of_their_mean_size": 54.8}, "LC-ωPBE-D3(BJ) against ωB97M-V": {"on_each_member's_sign": {"agree": 2, "disagree": 0}, "on_each_pair's_order": {"agree": 1, "disagree": 0}, "mean_difference": 20.4, "mean_absolute_difference_as_percent_of_the_mean_size": 30.9, "mean_absolute_difference_in_changes_between_members_as_percent_of_their_mean_size": 66.7}, "CCSD(T) against ωB97M-V": {"on_each_member's_sign": {"agree": 2, "disagree": 0}, "on_each_pair's_order": {"agree": 0, "disagree": 0, "too_close_to_tell": 1}, "mean_difference": 13.0, "mean_absolute_difference_as_percent_of_the_mean_size": 19.7, "mean_absolute_difference_in_changes_between_members_as_percent_of_their_mean_size": 19.0}, "ωB97M-V in C-PCM against ωB97M-V": {"on_each_member's_sign": {"agree": 2, "disagree": 0}, "on_each_pair's_order": {"agree": 1, "disagree": 0}, "mean_difference": 10.2, "mean_absolute_difference_as_percent_of_the_mean_size": 15.4, "mean_absolute_difference_in_changes_between_members_as_percent_of_their_mean_size": 23.8}}}, {"quantity": "the path's highest free energy above the separate reactants at 25 °C, in kJ/mol", "methods_and_checks": ["Each cluster is a free molecule, whose name gives the bond that breaks after a dash, or as atoms 1 and 2 of its SMILES, and one step's rate isn't a film's etch rate. The functionals' values are def2-TZVPD single points by PySCF 2.15.1, in SMD water unless another continuum is named, on B3LYP-D4's structures, which a learned potential proposed, and with B3LYP-D4's vibrations. Any CCSD(T) is Psi4 1.11's DLPNO, with MP2's correction to the basis limit and ωB97M-V's solvation. The separate reactants are the cluster alone, and the etchant with its waters, each at 1 mol/L but for water, which is pure. Every method's barrier is along the path whose top is the lowest found by ωB97M-V, though it may start from a minimum beside that path, and every method's highest free energy is on that same path, which needn't be the lowest by the other methods. These calculations missed their check against measurements. ωB97M-V's barriers are 13 kJ/mol (17%) off on average for molecules in water, and order 49 of 53 clearly different pairs rightly, but its differences are about as far off as the measured ones are large. Against films' etch rates it's 27 kJ/mol (30%) off for Si, Ge and their compounds, and 44 (54%) too low for metals' oxides. It orders only 24 of 35 clear pairs of films rightly, and wrongly makes nitride faster than silica in dilute HF, and Ge slower than Si in H₂O₂."], "members": [{"member": "Si(SiH₃)(OH)₂–SiH₃", "ωB97M-V": 68.2, "PBE0-D3(BJ)": 72.6, "r²SCAN-D4": 66.5, "LC-ωPBE-D3(BJ)": 90.0, "CCSD(T)": 80.8, "ωB97M-V in C-PCM": 78.9}, {"member": "Si(SiH₃)F₂–SiH₃", "ωB97M-V": 64.0, "PBE0-D3(BJ)": 74.4, "r²SCAN-D4": 60.0, "LC-ωPBE-D3(BJ)": 83.0, "CCSD(T)": 77.4, "ωB97M-V in C-PCM": 73.7}], "agreement": {"margin": 4.0, "all methods": {"on_each_member's_sign": {"agree": 2, "disagree": 0}, "on_each_pair's_order": {"agree": 0, "disagree": 0, "too_close_to_tell": 1}}, "PBE0-D3(BJ) against ωB97M-V": {"on_each_member's_sign": {"agree": 2, "disagree": 0}, "on_each_pair's_order": {"agree": 0, "disagree": 0, "too_close_to_tell": 1}, "mean_difference": 7.4, "mean_absolute_difference_as_percent_of_the_mean_size": 11.2, "mean_absolute_difference_in_changes_between_members_as_percent_of_their_mean_size": 142.9}, "r²SCAN-D4 against ωB97M-V": {"on_each_member's_sign": {"agree": 2, "disagree": 0}, "on_each_pair's_order": {"agree": 1, "disagree": 0}, "mean_difference": -2.85, "mean_absolute_difference_as_percent_of_the_mean_size": 4.3, "mean_absolute_difference_in_changes_between_members_as_percent_of_their_mean_size": 54.8}, "LC-ωPBE-D3(BJ) against ωB97M-V": {"on_each_member's_sign": {"agree": 2, "disagree": 0}, "on_each_pair's_order": {"agree": 1, "disagree": 0}, "mean_difference": 20.4, "mean_absolute_difference_as_percent_of_the_mean_size": 30.9, "mean_absolute_difference_in_changes_between_members_as_percent_of_their_mean_size": 66.7}, "CCSD(T) against ωB97M-V": {"on_each_member's_sign": {"agree": 2, "disagree": 0}, "on_each_pair's_order": {"agree": 0, "disagree": 0, "too_close_to_tell": 1}, "mean_difference": 13.0, "mean_absolute_difference_as_percent_of_the_mean_size": 19.7, "mean_absolute_difference_in_changes_between_members_as_percent_of_their_mean_size": 19.0}, "ωB97M-V in C-PCM against ωB97M-V": {"on_each_member's_sign": {"agree": 2, "disagree": 0}, "on_each_pair's_order": {"agree": 1, "disagree": 0}, "mean_difference": 10.2, "mean_absolute_difference_as_percent_of_the_mean_size": 15.4, "mean_absolute_difference_in_changes_between_members_as_percent_of_their_mean_size": 23.8}}}, {"quantity": "the free energy of the whole reaction with the neutral reagent, between separate molecules with no explicit water at 25 °C, in kJ/mol", "methods_and_checks": ["Each cluster is a free molecule, whose name gives the bond that breaks after a dash, or as atoms 1 and 2 of its SMILES, and one step's rate isn't a film's etch rate. The functionals' values are def2-TZVPD single points by PySCF 2.15.1, in SMD water unless another continuum is named, on B3LYP-D4's structures, which a learned potential proposed, and with B3LYP-D4's vibrations. Any CCSD(T) is Psi4 1.11's DLPNO, with MP2's correction to the basis limit and ωB97M-V's solvation. The separate reactants are the cluster alone, and the etchant with its waters, each at 1 mol/L but for water, which is pure.", "Against eight measured equilibria, ωB97M-V's net reactions are 28 kJ/mol (109%) too favourable for the four in which HF replaces a borate's OH, and 6 (47%) off on average for the rest.", "Against the NBS tables (Wagman et al., J. Phys. Chem. Ref. Data 11, Suppl. 2, 1982), ωB97M-V in SMD hydrates a lone HF 14 kJ/mol (43%) too weakly, and a water 4 kJ/mol (16%) too strongly, which by itself makes the side with HF too high."], "members": [{"member": "Si(SiH₃)(OH)₂–SiH₃", "ωB97M-V": -163.4, "PBE0-D3(BJ)": -140.1, "r²SCAN-D4": -158.7, "LC-ωPBE-D3(BJ)": -147.7, "CCSD(T)": -158.3, "ωB97M-V in C-PCM": -165.0}, {"member": "Si(SiH₃)F₂–SiH₃", "ωB97M-V": -158.3, "PBE0-D3(BJ)": -135.7, "r²SCAN-D4": -154.2, "LC-ωPBE-D3(BJ)": -142.3, "CCSD(T)": -155.2, "ωB97M-V in C-PCM": -159.9}], "agreement": {"margin": 4.0, "all methods": {"on_each_member's_sign": {"agree": 2, "disagree": 0}, "on_each_pair's_order": {"agree": 0, "disagree": 0, "too_close_to_tell": 1}}, "PBE0-D3(BJ) against ωB97M-V": {"on_each_member's_sign": {"agree": 2, "disagree": 0}, "on_each_pair's_order": {"agree": 1, "disagree": 0}, "mean_difference": 23.0, "mean_absolute_difference_as_percent_of_the_mean_size": 14.3, "mean_absolute_difference_in_changes_between_members_as_percent_of_their_mean_size": 13.7}, "r²SCAN-D4 against ωB97M-V": {"on_each_member's_sign": {"agree": 2, "disagree": 0}, "on_each_pair's_order": {"agree": 1, "disagree": 0}, "mean_difference": 4.4, "mean_absolute_difference_as_percent_of_the_mean_size": 2.7, "mean_absolute_difference_in_changes_between_members_as_percent_of_their_mean_size": 11.8}, "LC-ωPBE-D3(BJ) against ωB97M-V": {"on_each_member's_sign": {"agree": 2, "disagree": 0}, "on_each_pair's_order": {"agree": 1, "disagree": 0}, "mean_difference": 15.9, "mean_absolute_difference_as_percent_of_the_mean_size": 9.9, "mean_absolute_difference_in_changes_between_members_as_percent_of_their_mean_size": 5.9}, "CCSD(T) against ωB97M-V": {"on_each_member's_sign": {"agree": 2, "disagree": 0}, "on_each_pair's_order": {"agree": 0, "disagree": 0, "too_close_to_tell": 1}, "mean_difference": 4.1, "mean_absolute_difference_as_percent_of_the_mean_size": 2.5, "mean_absolute_difference_in_changes_between_members_as_percent_of_their_mean_size": 39.2}, "ωB97M-V in C-PCM against ωB97M-V": {"on_each_member's_sign": {"agree": 2, "disagree": 0}, "on_each_pair's_order": {"agree": 1, "disagree": 0}, "mean_difference": -1.6, "mean_absolute_difference_as_percent_of_the_mean_size": 1.0, "mean_absolute_difference_in_changes_between_members_as_percent_of_their_mean_size": 0.0}}}]}